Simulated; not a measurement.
{"formula": "BaCa(CO3)2", "space_group": "P321", "property": "Raman spectrum", "method": {"name": "harmonic modes at Γ, from force constants, Born charges and Raman tensors by perturbation theory in r²SCAN, with Placzek's formula for a powder's areas at 532 nm and 300 K, off resonance", "program": "The DFT code, with our own scripts for the modes, their symmetries and their areas", "known_error": "In our tests on 40 insulators, half of 110 measured Raman lines were met within 1.4%, and nine in ten within 7%; the line of largest area was the one that is measured strongest in 8 of 10 crystals (whose spectra we took from memory), and no efficiency was set against a measured one."}, "notes": ["Strongest means of largest area. Widths aren't calculated, and a narrow line may stand taller.", "Only a few kinds of bond are examined in naming a mode's motion, so it may also stretch others.", "Stability away from Γ wasn't calculated.", "The remaining notes are on the crystal's structure and ground state.", "The gap in r²SCAN is typically 20 to 30% too narrow, by our tests."], "values": {"lines_allowed_by_symmetry": 43, "strongest_line_cm-1": 142, "strongest_line_percent_of_area": 19, "strongest_line_efficiency_1e-9_per_cm_per_sr": 43, "total_efficiency_1e-9_per_cm_per_sr": 230, "lines": [{"frequency_cm-1": 74, "symmetry": "E", "area_percent_of_strongest": 45, "kinetic_energy_and_motion": "Ba 63%, O 33%"}, {"frequency_cm-1": 103, "symmetry": "E", "area_percent_of_strongest": 45, "kinetic_energy_and_motion": "O 52%, Ba 28%, Ca 18%"}, {"frequency_cm-1": 104, "symmetry": "A1", "area_percent_of_strongest": "<1", "kinetic_energy_and_motion": "Ba 73%, O 16%"}, {"frequency_cm-1": 105, "symmetry": "E", "area_percent_of_strongest": 5, "kinetic_energy_and_motion": "Ba 90%"}, {"frequency_cm-1": 120, "symmetry": "E", "area_percent_of_strongest": 26, "kinetic_energy_and_motion": "O 54%, Ba 31%"}, {"frequency_cm-1": 137, "symmetry": "A1", "area_percent_of_strongest": 8, "kinetic_energy_and_motion": "O 81%, C 19%; shifts CO₃ groups"}, {"frequency_cm-1": 142, "symmetry": "E", "area_percent_of_strongest": 100, "kinetic_energy_and_motion": "O 80%; shifts CO₃ groups"}, {"frequency_cm-1": 147, "symmetry": "E", "area_percent_of_strongest": 59, "kinetic_energy_and_motion": "O 55%, Ca 24%, Ba 16%"}, {"frequency_cm-1": 149, "symmetry": "A1", "area_percent_of_strongest": 2, "kinetic_energy_and_motion": "O 89%; turns CO₃ groups"}, {"frequency_cm-1": 165, "symmetry": "E", "area_percent_of_strongest": 14, "kinetic_energy_and_motion": "O 68%, Ca 16%"}, {"frequency_cm-1": 169, "symmetry": "A1", "area_percent_of_strongest": 1, "kinetic_energy_and_motion": "O 97%; turns CO₃ groups"}, {"frequency_cm-1": 178, "symmetry": "E", "area_percent_of_strongest": 28, "kinetic_energy_and_motion": "Ca 55%, O 36%"}, {"frequency_cm-1": 183, "symmetry": "E", "area_percent_of_strongest": 17, "kinetic_energy_and_motion": "O 78%; shifts CO₃ groups"}, {"frequency_cm-1": 192, "symmetry": "E", "area_percent_of_strongest": 4, "kinetic_energy_and_motion": "O 59%, Ca 25%; shifts CO₃ groups"}, {"frequency_cm-1": 207, "symmetry": "E", "area_percent_of_strongest": 10, "kinetic_energy_and_motion": "O 54%, Ca 37%"}, {"frequency_cm-1": 213, "symmetry": "E", "area_percent_of_strongest": 11, "kinetic_energy_and_motion": "O 82%; shifts CO₃ groups"}, {"frequency_cm-1": 220, "symmetry": "A1", "area_percent_of_strongest": "<1", "kinetic_energy_and_motion": "O 82%; turns CO₃ groups"}, {"frequency_cm-1": 224, "symmetry": "E", "area_percent_of_strongest": 3, "kinetic_energy_and_motion": "O 57%, Ca 34%"}, {"frequency_cm-1": 232, "symmetry": "E", "area_percent_of_strongest": 1, "kinetic_energy_and_motion": "O 50%, Ca 44%"}, {"frequency_cm-1": 234, "symmetry": "A1", "area_percent_of_strongest": "<1", "kinetic_energy_and_motion": "Ca 50%, O 34%"}, {"frequency_cm-1": 245, "symmetry": "A1", "area_percent_of_strongest": "<1", "kinetic_energy_and_motion": "O 63%, Ca 23%; shifts CO₃ groups"}, {"frequency_cm-1": 248, "symmetry": "E", "area_percent_of_strongest": 21, "kinetic_energy_and_motion": "O 97%; turns CO₃ groups"}, {"frequency_cm-1": 255, "symmetry": "E", "area_percent_of_strongest": 1, "kinetic_energy_and_motion": "O 95%; turns CO₃ groups"}, {"frequency_cm-1": 284, "symmetry": "A1", "area_percent_of_strongest": 1, "kinetic_energy_and_motion": "O 75%, C 19%; shifts CO₃ groups"}, {"frequency_cm-1": 293, "symmetry": "E", "area_percent_of_strongest": 11, "kinetic_energy_and_motion": "O 94%; turns CO₃ groups"}, {"frequency_cm-1": 688, "symmetry": "E", "area_percent_of_strongest": 7, "kinetic_energy_and_motion": "O 92%; bends CO₃ groups"}, {"frequency_cm-1": 691, "symmetry": "E", "area_percent_of_strongest": 8, "kinetic_energy_and_motion": "O 91%; bends CO₃ groups"}, {"frequency_cm-1": 694, "symmetry": "E", "area_percent_of_strongest": 2, "kinetic_energy_and_motion": "O 92%; bends CO₃ groups"}, {"frequency_cm-1": 697, "symmetry": "E", "area_percent_of_strongest": 1, "kinetic_energy_and_motion": "O 93%; bends CO₃ groups"}, {"frequency_cm-1": 700, "symmetry": "E", "area_percent_of_strongest": 2, "kinetic_energy_and_motion": "O 93%; bends CO₃ groups"}, {"frequency_cm-1": 702, "symmetry": "E", "area_percent_of_strongest": 1, "kinetic_energy_and_motion": "O 93%; bends CO₃ groups"}, {"frequency_cm-1": 848, "symmetry": "A1", "area_percent_of_strongest": "<1", "kinetic_energy_and_motion": "C 79%, O 21%; bends CO₃ groups"}, {"frequency_cm-1": 891, "symmetry": "A1", "area_percent_of_strongest": "<1", "kinetic_energy_and_motion": "C 80%, O 20%; bends CO₃ groups"}, {"frequency_cm-1": 894, "symmetry": "A1", "area_percent_of_strongest": "<1", "kinetic_energy_and_motion": "C 80%, O 20%; bends CO₃ groups"}, {"frequency_cm-1": 1074, "symmetry": "A1", "area_percent_of_strongest": "<1", "kinetic_energy_and_motion": "O 100%; stretches C–O symmetrically"}, {"frequency_cm-1": 1076, "symmetry": "A1", "area_percent_of_strongest": 53, "kinetic_energy_and_motion": "O 100%; stretches C–O symmetrically"}, {"frequency_cm-1": 1100, "symmetry": "A1", "area_percent_of_strongest": 31, "kinetic_energy_and_motion": "O 100%; stretches C–O symmetrically"}, {"frequency_cm-1": 1403, "symmetry": "E", "area_percent_of_strongest": 2, "kinetic_energy_and_motion": "C 73%, O 27%; stretches C–O antisymmetrically"}, {"frequency_cm-1": 1419, "symmetry": "E", "area_percent_of_strongest": 1, "kinetic_energy_and_motion": "C 73%, O 27%; stretches C–O antisymmetrically"}, {"frequency_cm-1": 1430, "symmetry": "E", "area_percent_of_strongest": 1, "kinetic_energy_and_motion": "C 72%, O 28%; stretches C–O antisymmetrically"}, {"frequency_cm-1": 1445, "symmetry": "E", "area_percent_of_strongest": "<1", "kinetic_energy_and_motion": "C 74%, O 26%; stretches C–O antisymmetrically"}, {"frequency_cm-1": 1500, "symmetry": "E", "area_percent_of_strongest": 6, "kinetic_energy_and_motion": "C 73%, O 27%; stretches C–O antisymmetrically"}, {"frequency_cm-1": 1516, "symmetry": "E", "area_percent_of_strongest": 3, "kinetic_energy_and_motion": "C 72%, O 28%; stretches C–O antisymmetrically"}], "optical_modes_by_where_symmetry_allows_them": {"Raman": "14A1", "infrared": "15A2", "Raman and infrared": "29E"}, "mean_electronic_permittivity": 2.69}, "structure": {"cell": {"a": 8.69, "c": 6.125}, "sites": [["Ba", "3e", 0.3122, 0, 0], ["Ca", "3f", 0.6387, 0, 0.5], ["C", "2c", 0, 0, 0.2656], ["C", "2d", "1/3", "2/3", 0.1833], ["C", "2d", "1/3", "2/3", 0.6439], ["O", "6g", 0.0051, 0.8547, 0.2593], ["O", "6g", 0.1791, 0.6539, 0.1807], ["O", "6g", 0.1902, 0.5139, 0.6401]], "relaxed_in": "r²SCAN", "starting_structure": "a measured one from the Crystallography Open Database"}, "ground_state": {"method": "r²SCAN", "program": "dft", "energy_above_hull_meV_per_atom": 0, "magnetic_order": "none"}, "notes_on_the_results": {"notes": ["For the three strongest lines, the sites with at least 15% of the kinetic energy are: O3 (57%) and O2 (17%) in the E line at 142 cm⁻¹; Ca (24%), O2 (23%), O3 (19%) and Ba (16%) in the E line at 147 cm⁻¹; O3 (59%) and O2 (40%) in the A1 line at 1076 cm⁻¹. An element's sites are numbered in the structure's order.", "Polar modes are given at their transverse frequencies, with only the Raman area that is scattered within about 15 cm⁻¹ of those. Their longitudinal and oblique waves scatter at other frequencies, up to 1557 cm⁻¹, and are left out of the lines, the total and the shares."]}, "run_times": {"this_property": ["r²SCAN DFPT Γ-point phonons, permittivity and Born charges with their ground state (30 atoms, 36 k-points, further k-points of its own for the field's response): 93 s on 16 vCPUs (AMD EPYC).", "r²SCAN DFPT Raman tensors and χ⁽²⁾ with their ground state (30 atoms, 12 k-points, 36-point k-mesh for the density and further k-points of its own for the field's response): 69 s on 16 vCPUs (AMD EPYC).", "Together these used 43 vCPU-minutes."]}}